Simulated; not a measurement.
{"formula": "CuInSiS4", "space_group": "I-4", "property": "band gap", "method": {"name": "HSE06, without phonons or spin–orbit coupling, but for the values that name the coupling", "program": "dft", "known_error": "In our tests on 80 compounds of Cu or Ag, HSE06 missed the measured gap by 0.35 eV on average, and was usually too narrow."}, "notes": ["Coordinates of k are in the reciprocal axes of the conventional cell."], "values": {"band_gap_eV": 2.72, "gap_type": "indirect", "valence_top_at": "zone-boundary point k = (0.5, 0.5, 0)", "conduction_bottom_at": "Γ", "least_direct_gap_eV": 2.8, "least_direct_gap_at": "Γ", "band_gap_with_spin_orbit_eV": 2.71}, "structure": {"cell": {"a": 5.597, "c": 9.74}, "sites": [["Cu", "2a", 0, 0, 0], ["In", "2b", 0, 0, 0.5], ["Si", "2c", 0, 0.5, 0.25], ["S", "8g", 0.2167, 0.2547, 0.1375]], "relaxed_in": "r²SCAN", "starting_structure": "a calculated one, made by putting other elements into a structure from the Materials Project or the Crystallography Open Database and relaxing it with the learned potential PET-OMat"}, "ground_state": {"method": "r²SCAN", "program": "dft", "energy_above_hull_meV_per_atom": 0, "band_gap_eV": 1.84, "magnetic_order": "none"}, "notes_on_the_results": {"notes": ["The gap with spin–orbit coupling is HSE06's, less the 0.01 eV that the coupling takes from the gap in r²SCAN on this structure."]}, "run_times": {"this_property": ["HSE06 single point with band energies (7 atoms, 4×4×4 k-mesh, bands at 1 k-point): 17 s on 16 vCPUs (AMD EPYC).", "r²SCAN+SOC single point with band energies (7 atoms, 4×4×4 k-mesh, with a search for the band edges over many further k-points): 19 s on 16 vCPUs (AMD EPYC).", "Together these used 9.6 vCPU-minutes.", "Of these, the runs added for a study of the band edges with spin–orbit coupling (methods run: r²SCAN+SOC) used 5.1 vCPU-minutes.", "A calculation may also rest on runs that weren't added for it."]}}